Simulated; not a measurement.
{"formula": "CsHg2F7", "space_group": "Cmmm", "property": "relaxed structure and formation energy", "method": {"name": "r²SCAN+rVV10", "program": "dft", "known_error": "On layered crystals in our tests, it missed measured formation enthalpies by 0.08 eV per atom and volumes by 1.9% on average; but in 131 F-rich crystals, r²SCAN+rVV10, mostly without a U, made every volume smaller than the measured one, by 6% on average. Its competing phases and elements may have used any of our builds. Put on one zero, their energies agreed within 0.13 meV per atom in nine of ten, but about one magnetic run in fifty ended in another state."}, "notes": ["A learned potential took the relaxation's first steps, and DFT finished it. No distortion of lower symmetry was looked for, except any that an order of spins or orbitals brings, so the crystal may be unstable against one.", "The values with spin–orbit coupling rest on a further run, with no atom moved and the spins started along c. All the others leave it out.", "The hull is built from a list of measured and predicted phases of these elements, in the same method. Most of those were relaxed by a learned potential and then loosely by DFT, which in a few left the potential's cell as it was.", "The states at the Fermi level are averaged over about 0.1 eV.", "A label such as F1 counts that element's sites, in the structure's order.", "The formation energy is relative to bcc Cs, solid Hg and F₂ molecules.", "Our list of phases has no other structure of this formula, so none was compared.", "Without a U, r²SCAN+rVV10 can turn an insulating oxide or halide with moments into a metal.", "r²SCAN+rVV10 can give a metal moments that are too large, or that the real one lacks, and can choose the wrong order."], "caution": "Some of these results are doubtful; see the notes after them.", "structure": {"cell": {"a": 6.486, "b": 12.813, "c": 4.297}, "sites": [["Cs", "2a", 0, 0, 0], ["Hg", "4j", 0, 0.3262, 0.5], ["F", "2c", 0.5, 0, 0.5], ["F", "4i", 0, 0.322, 0], ["F", "8q", 0.1873, 0.1541, 0.5]], "relaxed_in": "r²SCAN+rVV10", "before_relaxation": {"source": "a calculated one from the Alexandria database", "space_group": "Cmmm", "cell": {"a": 6.616, "b": 13.26, "c": 4.394}, "sites": [["Cs", "2a", 0, 0, 0], ["Hg", "4j", 0, 0.3285, 0.5], ["F", "2c", 0.5, 0, 0.5], ["F", "4i", 0, 0.3241, 0], ["F", "8q", 0.1862, 0.1547, 0.5]]}}, "values": {"formation_energy_eV_per_atom": -1.672, "energy_above_hull_meV_per_atom": 35, "cohesive_energy_eV_per_atom": 2.52, "band_gap_eV": 0.0, "states_at_fermi_level_per_eV_per_atom": 0.26, "unenhanced_sommerfeld_coefficient_mJ_per_K2_per_mol_of_atoms": 0.62, "density_g_per_cm3": 6.2, "volume_Å3_per_atom": 17.86, "magnetic_order": "antiferromagnetic", "kind_of_order_is_decided_in_this_method": false, "net_moment_μB_per_formula_unit": 0.0, "formation_energy_with_spin_orbit_eV_per_atom": -1.682, "band_gap_with_spin_orbit_eV": 0.0, "states_at_fermi_level_with_spin_orbit_per_eV_per_atom": 0.28, "dimensions_of_bonding": 2, "is_polar": false, "nearest_neighbours_Å": {"Hg–F": 2.04, "Cs–F": 3.16}, "neighbours": {"Cs": "8 F at 3.16 Å [8 more F at 3.89 to 3.96 Å]", "Hg": "7 F (5 at 2.04 to 2.23 and 2 at 2.52 Å)", "F1": "2 Hg at 2.23 Å (180° apart)", "F2": "2 Hg at 2.15 Å (177° apart)", "F3": "2 Hg at 2.04 and 2.52 Å (112° apart) and 2 Cs at 3.16 Å"}, "shortest_distances_of_other_pairs_Å": {"Hg–Hg": 3.79}, "lowest_mixture_of_other_formulas": [{"formula": "Cs2HgF6", "space_group": "P6_3mc", "share_of_atoms": 0.45, "formation_energy_eV_per_atom": -2.071, "structure_is_by_analogy": true}, {"formula": "HgF2", "space_group": "Pnma", "share_of_atoms": 0.3, "formation_energy_eV_per_atom": -1.662, "structure_is_from": "the Materials Project"}, {"formula": "HgF4", "space_group": "P2_1/c", "share_of_atoms": 0.25, "formation_energy_eV_per_atom": -1.107, "structure_is_from": "our own calculations"}], "energy_above_that_mixture_meV_per_atom": 35}, "notes_on_the_results": {"notes": ["Through its 7 F, Hg shares edges with 2 Hg, and corners with 3 Hg. That count leaves out Cs.", "The strongest bonds, judged by their lengths, form layers, and the shortest contact between those is Hg–F at 2.52 Å. The longer bonds between the layers would make it count as three-dimensional if all were about 0.1 Å shorter, so calling it layered says little about how firmly the layers hold.", "The HgF₂ in the mixture lies 8 meV per atom below a measured form, which is in space group Fm-3m (COD 1010580).", "The relaxed crystal is itself among the listed phases, one from Alexandria.", "The magnetic order is undecided, since the lowest states are too close to rank with confidence.", "Its electrons could fill whole bands, but these overlap the next by at least 1.20 eV."]}, "run_times": {"relaxation_and_ground_state": ["The learned potential PET-MAD, first guess at the structure, which DFT may not use (10 atoms): 10 s on 4 vCPUs (AMD EPYC).", "r²SCAN+rVV10 single point, 9 runs (10 atoms): from 7 s (120 k-points, light settings) to 20 s (160 k-points, spin-polarised, light settings) on 4 vCPUs, summing to 2.1 min.", "r²SCAN+rVV10 single point, 8 runs (spin-polarised, light settings): from 6 s (20 atoms, 64 k-points) to 16 s (40 atoms, 40 k-points) on 16 vCPUs, summing to 73 s.", "r²SCAN+rVV10 relaxation, 10 runs: from 11 s (10 atoms, 504 k-points, spin-polarised, 2 steps) to 46 s (20 atoms, 288 k-points, spin-polarised, 4 steps) on 16 vCPUs, summing to 4.3 min.", "r²SCAN+rVV10 single point with band energies (20 atoms, 288 k-points, bands at 189 k-points, spin-polarised): 62 s on 16 vCPUs (AMD EPYC).", "r²SCAN+rVV10 single point with density of states (20 atoms, 70 k-points, 560-point k-mesh for the density of states, spin-polarised): 17 s on 16 vCPUs (AMD EPYC).", "r²SCAN+rVV10+SOC single point with density of states (20 atoms, 70 k-points, 560-point k-mesh for the density of states): 2.3 min on 16 vCPUs (AMD EPYC).", "Together these used 2.6 vCPU-hours."]}}